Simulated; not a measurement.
{"formula": "Sr5PbO6", "space_group": "C2/m", "property": "effective masses", "method": {"name": "r²SCAN without spin–orbit coupling or phonons, as the bare bands' conductivity masses, averaged over each edge's carriers at 300 K", "program": "The DFT code and BoltzTraP2 26.3.1", "known_error": "Without spin–orbit coupling, masses in compounds of Tl, Pb, Bi, Po or At can be far off, and in our tests on two lead chalcogenides were about four times the measured ones or more."}, "notes": ["A carrier's mass is the harmonic mean over directions.", "The distance to the next band is the least at one k-point, among the states within 0.1 eV of the edge.", "Spin–orbit coupling on its heavy atoms can change the masses markedly.", "Coordinates of k are in the reciprocal axes of the conventional cell.", "The remaining notes are on the crystal's structure and ground state.", "The gap in r²SCAN is typically 20 to 30% too narrow, by our tests.", "With spin–orbit coupling a gap in r²SCAN is usually too narrow, so it needn't be nearer the real one than the gap without."], "structure": {"cell": {"a": 6.33, "b": 10.96, "c": 6.326, "beta": 109.49}, "sites": [["Sr", "2a", 0, 0, 0], ["Sr", "4g", 0, 0.335, 0], ["Sr", "4h", 0, 0.167, 0.5], ["Pb", "2d", 0, 0.5, 0.5], ["O", "4i", 0.2442, 0, 0.7546], ["O", "8j", 0.2451, 0.1704, 0.2461]], "relaxed_in": "r²SCAN", "starting_structure": "a calculated one from the Alexandria database"}, "values": {"electron_mass_mₑ": 0.97, "electron_masses_by_direction_mₑ": {"along [101]": 0.91, "along [10−1]": 0.97, "along b": 1.0}, "electron_density_of_states_mass_mₑ": 1.7, "effective_density_of_conduction_states_at_300_K_per_cm3": 5.5e+19, "conduction_bottom_at": "zone-boundary point k = (0, 1, 0)", "distance_to_the_next_conduction_band_eV": 0.31, "hole_mass_mₑ": 2.5, "hole_masses_by_direction_mₑ": {"at 2° from [10−1]": 0.98, "at 2° from [101]": 7.8, "along b": 19}, "hole_density_of_states_mass_mₑ": 7.1, "effective_density_of_valence_states_at_300_K_per_cm3": 4.7e+20, "valence_top_at": "zone-boundary point k = (0, 0, 0.5)", "distance_to_the_next_valence_band_eV": 0.96}, "ground_state": {"method": "r²SCAN", "program": "dft", "energy_above_hull_meV_per_atom": 18, "magnetic_order": "none"}, "run_times": {"this_property": ["r²SCAN single point with band energies, 5 runs (12 atoms, 60 k-points): from 8 s (bands at 320 k-points) to 29 s (bands at 267 k-points) on 16 vCPUs, summing to 75 s.", "BoltzTraP2, band interpolation and Boltzmann transport (12 atoms, 4 bands, 609 irreducible k-points): 9 s on 4 vCPUs (AMD EPYC).", "Together these used 21 vCPU-minutes."]}}